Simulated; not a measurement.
{"formula": "Ca4Al3Sn", "space_group": "Pmm2", "property": "Mössbauer parameters", "of": {"nucleus": "119Sn"}, "method": {"name": "r²SCAN", "program": "dft", "known_error": "In our tests its isomer shifts missed 27 measured ones by 0.12 mm/s on average, and its splittings were typically a quarter off, and too large for tin(II)."}, "notes": ["The parameters are for atoms at rest. Velocities are for the γ ray of 23.87 keV. The splitting has the sign of eQVzz, for the excited level's tabulated quadrupole moment Q of −132 mb (Stone, IAEA, INDC(NDS)-0833, 2021).", "The isomer shift is against CaSnO₃ or SnO₂, from the density at the nucleus by a straight line that is fitted to the measured shifts of 27 sites. How well it ranks similar crystals hasn't been tested.", "Spin–orbit coupling is left out, which can move the gradients at and beside Sn. In our tests it moved some heavy elements' by next to nothing, and Bi's in Bi₂Se₃ by over half."], "structure": {"cell": {"a": 4.411, "b": 4.605, "c": 11.445}, "sites": [["Ca", "1a", 0, 0, 0], ["Ca", "1b", 0, 0.5, 0.5021], ["Ca", "1c", 0.5, 0, 0.2856], ["Ca", "1d", 0.5, 0.5, 0.7814], ["Al", "1a", 0, 0, 0.7046], ["Al", "1b", 0, 0.5, 0.2145], ["Al", "1c", 0.5, 0, 0.5802], ["Sn", "1d", 0.5, 0.5, 0.0691]], "relaxed_in": "r²SCAN", "starting_structure": "a guess, made by putting other elements into a known structure and scaling its cell"}, "values": {"sites": {"Sn": {"isomer_shift_mm_per_s": 1.85, "quadrupole_splitting_mm_per_s": 0.4, "Vzz_1e21_V_per_m2": -4.69, "asymmetry": 0.36, "Vzz_axis": "along b"}}}, "ground_state": {"method": "r²SCAN", "program": "dft", "energy_above_hull_meV_per_atom": 97, "magnetic_order": "none"}, "notes_on_the_results": {"notes": ["By Löwdin's projections, Sn's valence shell holds 1.35 s and 3.32 p electrons, of which the p orbital along the axis of Vzz holds 1.22 electrons, and the two across it 1.05 each on average. These counts move charge from anions to cations, so they compare only between sites with like neighbours, and to about 0.03 electron. In our tests an imbalance of under 0.2 electron followed the gradient poorly. In a few test crystals an s electron was worth about +3.6 mm/s of shift, and a p electron −0.4."]}, "run_times": {"this_property": ["r²SCAN single point with electric field gradients, 2 runs (8 atoms): 17 s (800 k-points) and 23 s (1,690 k-points) on 16 vCPUs (AMD EPYC).", "r²SCAN single point (8 atoms, 384 k-points): 40 s on 4 vCPUs (AMD EPYC).", "Together these used 13 vCPU-minutes."]}}